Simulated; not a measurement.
{"formula": "Sr2In7Ga", "space_group": "P-4m2", "property": "relaxed structure and formation energy", "method": {"name": "r²SCAN", "program": "dft", "known_error": "On alloys and other crystals with few anions or none in our tests, it missed measured formation enthalpies by 0.05 eV per atom and volumes by 1.5% on average. Its competing phases and elements may have used any of our builds. Put on one zero, their energies agreed within 0.13 meV per atom in nine of ten, but about one magnetic run in fifty ended in another state."}, "notes": ["A learned potential took the relaxation's first steps, and DFT finished it. No distortion of lower symmetry was looked for, except any that an order of spins or orbitals brings, so the crystal may be unstable against one.", "The hull is built from a list of measured and predicted phases of these elements, in the same method. Most of those were relaxed by a learned potential and then loosely by DFT, which in a few left the potential's cell as it was.", "The states at the Fermi level are averaged over about 0.1 eV.", "A label such as In1 counts that element's sites, in the structure's order.", "The formation energy is relative to fcc Sr (ferromagnetic in r²SCAN, unlike the real metal; the moments lower that metal by about 8 meV per Sr atom), tetragonal In and α-Ga.", "Our list of phases has no other structure of this formula, so none was compared."], "values": {"formation_energy_eV_per_atom": -0.395, "energy_above_hull_meV_per_atom": 21, "cohesive_energy_eV_per_atom": 2.72, "band_gap_eV": 0.0, "states_at_fermi_level_per_eV_per_atom": 0.22, "unenhanced_sommerfeld_coefficient_mJ_per_K2_per_mol_of_atoms": 0.52, "density_g_per_cm3": 6.14, "volume_Å3_per_atom": 28.35, "magnetic_order": "none", "dimensions_of_bonding": 3, "is_polar": false, "nearest_neighbours_Å": {"In–In": 2.79, "In–Ga": 2.88, "Sr–In": 3.7}, "neighbours": {"Sr": "14 In at 3.70 to 3.94 Å and 2 Ga at 3.78 Å", "In1 and In2": "8 In (4 at 2.95 and 4 at 3.44 Å) and 4 Sr at 3.94 Å [distorted cuboctahedron]", "In3": "4 In at 2.88 Å, 4 Ga at 3.44 Å and 4 Sr at 3.78 Å [distorted cuboctahedron]", "In4": "3 In (1 at 2.79 and 2 at 2.88 Å), 2 Ga at 2.88 Å and 4 Sr at 3.70 Å", "In5": "5 In (1 at 2.79 and 4 at 2.95 Å) and 4 Sr at 3.72 Å", "Ga": "8 In (4 at 2.88 and 4 at 3.44 Å) and 4 Sr at 3.78 Å [distorted cuboctahedron]"}, "lowest_mixture_of_other_formulas": [{"formula": "SrIn4", "space_group": "I4/mmm", "share_of_atoms": 0.875, "formation_energy_eV_per_atom": -0.407, "structure_is_from": "the Materials Project"}, {"formula": "SrGa4", "space_group": "I4/mmm", "share_of_atoms": 0.125, "formation_energy_eV_per_atom": -0.479, "structure_is_from": "the Materials Project"}], "energy_above_that_mixture_meV_per_atom": 21}, "structure": {"cell": {"a": 4.863, "c": 11.99}, "sites": [["Sr", "2g", 0, 0.5, 0.2581], ["In", "1a", 0, 0, 0], ["In", "1b", 0.5, 0.5, 0], ["In", "1c", 0.5, 0.5, 0.5], ["In", "2g", 0, 0.5, 0.6281], ["In", "2g", 0, 0.5, 0.8607], ["Ga", "1d", 0, 0, 0.5]], "relaxed_in": "r²SCAN", "before_relaxation": {"source": "a calculated one from the Alexandria database", "space_group": "P-4m2", "cell": {"a": 4.895, "c": 12.223}, "sites": [["Sr", "2g", 0, 0.5, 0.2591], ["In", "1a", 0, 0, 0], ["In", "1b", 0.5, 0.5, 0], ["In", "1c", 0.5, 0.5, 0.5], ["In", "2g", 0, 0.5, 0.6283], ["In", "2g", 0, 0.5, 0.8598], ["Ga", "1d", 0, 0, 0.5]]}}, "notes_on_the_results": {"notes": ["No moments survive from a start with parallel spins.", "Its electrons could fill whole bands, but these overlap the next by at least 0.97 eV."]}, "run_times": {"relaxation_and_ground_state": ["The learned potential PET-MAD, first guess at the structure, which DFT may not use (10 atoms): 15 s on 4 vCPUs (AMD EPYC).", "r²SCAN single point, 4 runs (10 atoms): from 9 s (100 k-points, light settings) to 27 s (294 k-points) on 4 vCPUs (AMD EPYC), summing to 67 s.", "r²SCAN relaxation (10 atoms, 128 k-points, 4 steps): 30 s on 4 vCPUs (AMD EPYC).", "r²SCAN relaxation (10 atoms, 294 k-points, 4 steps): 17 s on 16 vCPUs (AMD EPYC).", "r²SCAN single point with band energies (10 atoms, 192 k-points, bands at 102 k-points): 16 s on 16 vCPUs (AMD EPYC).", "Together these used 16 vCPU-minutes."]}}